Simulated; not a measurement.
{"formula": "AgZn2Al6", "space_group": "C2/c", "property": "relaxed structure and formation energy", "method": {"name": "r²SCAN", "program": "dft", "known_error": "On alloys and other crystals with few anions or none in our tests, it missed measured formation enthalpies by 0.05 eV per atom and volumes by 1.5% on average. Its competing phases and elements may have used any of our builds. Put on one zero, their energies agreed within 0.13 meV per atom in nine of ten, but about one magnetic run in fifty ended in another state."}, "notes": ["The hull is built from a list of measured and predicted phases of these elements, in the same method. Most of those were relaxed by a learned potential and then loosely by DFT, which in a few left the potential's cell as it was.", "In our tests the cohesive energies of 22 transition metals missed by 0.4 eV per atom on average, and a compound carries its elements' errors in proportion.", "The states at the Fermi level are averaged over about 0.1 eV.", "A label such as Al1 counts that element's sites, in the structure's order.", "The formation energy is relative to fcc Ag, hcp Zn and fcc Al.", "Our list of phases has no other structure of this formula, so none was compared."], "values": {"formation_energy_eV_per_atom": 0.109, "energy_above_hull_meV_per_atom": 125, "cohesive_energy_eV_per_atom": 2.93, "band_gap_eV": 0.0, "states_at_fermi_level_per_eV_per_atom": 0.34, "unenhanced_sommerfeld_coefficient_mJ_per_K2_per_mol_of_atoms": 0.8, "density_g_per_cm3": 4.52, "volume_Å3_per_atom": 16.33, "magnetic_order": "none", "dimensions_of_bonding": 3, "is_polar": false, "nearest_neighbours_Å": {"Zn–Al": 2.57, "Ag–Al": 2.65}, "neighbours": {"Ag": "8 Al at 2.65 to 2.97 Å and 2 Ag at 3.15 Å", "Zn": "7 Al at 2.57 to 3.10 Å and 4 Zn (1 at 2.61, 1 at 2.63 and 2 at 2.66 Å)", "Al1": "3 Zn (1 at 2.69, 1 at 2.77 and 1 at 3.10 Å), 8 Al at 2.70 to 3.24 Å and 1 Ag at 2.72 Å", "Al2": "2 Ag at 2.65 and 2.97 Å, 2 Zn at 2.67 and 2.85 Å and 7 Al at 2.71 to 3.24 Å", "Al3": "2 Zn at 2.57 and 2.70 Å, 8 Al at 2.71 to 3.09 Å and 1 Ag at 2.74 Å"}, "lowest_mixture_of_other_formulas": [{"formula": "Al", "share_of_atoms": 0.667}, {"formula": "AgZn2", "space_group": "Fd-3m", "share_of_atoms": 0.333, "formation_energy_eV_per_atom": -0.048, "structure_is_by_analogy": true}], "energy_above_that_mixture_meV_per_atom": 125}, "structure": {"cell": {"a": 10.129, "b": 11.12, "c": 5.294, "beta": 99.57}, "sites": [["Ag", "4e", 0, 0.0771, 0.25], ["Zn", "8f", 0.1127, 0.4878, 0.4107], ["Al", "8f", 0.0368, 0.2873, 0.0073], ["Al", "8f", 0.173, 0.1017, 0.7586], ["Al", "8f", 0.2456, 0.3339, 0.7152]], "relaxed_in": "r²SCAN", "before_relaxation": {"source": "a calculated one from the Alexandria database", "space_group": "C2/c", "cell": {"a": 10.142, "b": 10.996, "c": 5.604, "beta": 100.26}, "sites": [["Ag", "4e", 0, 0.0754, 0.25], ["Zn", "8f", 0.1137, 0.4881, 0.4141], ["Al", "8f", 0.0311, 0.2839, 0.0024], ["Al", "8f", 0.1722, 0.1046, 0.7511], ["Al", "8f", 0.2499, 0.3375, 0.7201]]}}, "notes_on_the_results": {"notes": ["DFT reaches this structure both by itself and after a learned potential has taken the relaxation's first steps. No distortion of lower symmetry was looked for, except any that an order of spins or orbitals brings, so the crystal may be unstable against one.", "No lower state came from starting with parallel spins."]}, "run_times": {"relaxation_and_ground_state": ["The learned potential PET-MAD, first guess at the structure, which DFT may not use (18 atoms): 15 s on 4 vCPUs (AMD EPYC).", "r²SCAN single point, 2 runs (18 atoms, spin-polarised): 25 s (30 k-points) and 27 s (36 k-points) on 4 vCPUs (Intel Xeon).", "r²SCAN single point, 4 runs (18 atoms): from 4 s (120 k-points, light settings) to 18 s (120 k-points, spin-polarised, light settings) on 16 vCPUs, summing to 35 s.", "r²SCAN relaxation, 3 runs (18 atoms): from 9 s (54 k-points, 5 steps) to 34 s (144 k-points, 10 steps) on 16 vCPUs, summing to 57 s.", "r²SCAN single point with band energies (18 atoms, 168 k-points, bands at 261 k-points): 11 s on 16 vCPUs (AMD EPYC).", "Together these used 32 vCPU-minutes."]}}